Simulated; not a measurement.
{"formula": "Mn(HSO4)2·H2O", "space_group": "P2_1/c", "property": "effective masses", "method": {"name": "r²SCAN+U+rVV10 without spin–orbit coupling or phonons, as the bare bands' conductivity masses, averaged over each edge's carriers at 300 K", "program": "The DFT code and BoltzTraP2 26.3.1"}, "notes": ["The layers lie in the ab plane.", "A carrier's mass is the harmonic mean over directions.", "The distance to the next band is the least at one k-point, among the states within 0.1 eV of the edge.", "The moments are held in their order, which a real crystal may have lost at 300 K. Another order, even of nearly the same energy, can halve or double a heavy mass.", "Values are capped at 50 mₑ. A heavier mass is only rough, and the interpolation's noise can make it far too light.", "These masses can depend strongly on the U, and with the same U two codes differed by a quarter in one of our tests. Real carriers in such a crystal may hop as small polarons, which are left out.", "Coordinates of k are in the reciprocal axes of the conventional cell.", "The remaining notes are on the crystal's structure and ground state.", "In our tests on oxides of divalent Mn or Ni, the gap in r²SCAN with a U was mostly too narrow, by up to 1.8 eV.", "r²SCAN+U+rVV10 can choose the wrong magnetic order, or give one to a crystal that really has none."], "caution": "Some of these results are doubtful; see the notes after them.", "structure": {"cell": {"a": 8.571, "b": 4.964, "c": 16.204, "beta": 110.28}, "sites": [["Mn", "4e", 0.2421, 0.2517, 0.4895], ["H", "4e", 0.1583, 0.0638, 0.7366], ["H", "4e", 0.1935, 0.615, 0.7451], ["H", "4e", 0.3087, 0.7227, 0.3245], ["H", "4e", 0.4151, 0.7361, 0.2253], ["S", "4e", -0.0031, 0.7436, 0.8835], ["S", "4e", 0.4721, 0.7399, 0.1063], ["O", "4e", 0.0308, 0.0292, 0.9013], ["O", "4e", 0.0965, 0.2395, 0.7189], ["O", "4e", 0.1162, 0.1273, 0.577], ["O", "4e", 0.1486, 0.584, 0.9011], ["O", "4e", 0.2609, 0.7222, 0.2605], ["O", "4e", 0.3168, 0.6132, 0.5667], ["O", "4e", 0.385, 0.132, 0.9074], ["O", "4e", 0.4571, 0.0447, 0.5808], ["O", "4e", 0.4829, 0.247, 0.7923]], "relaxed_in": "r²SCAN+U+rVV10 (U = 1.7 eV on Mn)", "starting_structure": "a calculated one from the Materials Project"}, "values": {"electron_mass_mₑ": 0.53, "electron_masses_by_direction_mₑ": {"at 2° from c": 0.54, "across that direction": 0.52}, "electron_mass_within_layers_mₑ": 0.52, "electron_density_of_states_mass_mₑ": 0.52, "effective_density_of_conduction_states_at_300_K_per_cm3": 9.4e+18, "conduction_bottom_at": "Γ", "distance_to_the_next_conduction_band_of_its_spin_eV": 0.43, "hole_mass_mₑ": 8.3, "hole_masses_by_direction_mₑ": {"along b": 2.8, "along a": "over 50", "normal to the ab plane": "over 50"}, "hole_mass_within_layers_mₑ": 5.5, "hole_density_of_states_mass_mₑ": 12, "effective_density_of_valence_states_at_300_K_per_cm3": 1e+21, "valence_top_at": "zone-boundary point k = (0, 0.5, 0.5)", "distance_to_the_next_valence_band_of_its_spin_eV": 0.0}, "ground_state": {"method": "r²SCAN+U+rVV10", "program": "dft", "energy_above_hull_meV_per_atom": 0, "magnetic_order": "antiferromagnetic", "kind_of_order_is_decided_in_this_method": false}, "notes_on_the_results": {"notes": ["Holes, whose edge lies at the zone-boundary point k = (0, 0.5, 0.5): 2.77 mₑ along b, 400 along a and over 21000 normal to the ab plane, with a harmonic mean of 8.25. Within the layers the mass runs from 2.77 mₑ along b to 400 along a, with a harmonic mean of 5.50, or 5.25 with the heavier counted as 50. Their density-of-states mass, with all bands and valleys, is 11.9 mₑ. Two bands of one spin meet at the edge, to within 5 meV.", "The remaining notes are on the crystal's structure and ground state.", "The magnetic order is undecided, since the lowest states are too close to rank with confidence.", "The gap depends on the order: in r²SCAN+U+rVV10 and on the same k-points, another state, with a net moment of 2.5 μB per formula unit, has a gap that is 0.17 eV narrower."], "on_the_method": {"known_error": "We have no test on magnets or on bands as narrow as its holes', whose masses depend strongly on the functional and the U, and whose real carriers often hop as small polarons."}}, "run_times": {"this_property": ["r²SCAN+U+rVV10 single point with band energies, 7 runs (64 atoms, 70 k-points, spin-polarised): from 56 s (bands at 1 k-point) to 11 min (bands at 320 k-points) on 16 vCPUs (AMD EPYC), summing to 30 min.", "BoltzTraP2, band interpolation and Boltzmann transport (64 atoms, 12 bands, 297 irreducible k-points): 12 s on 4 vCPUs (Intel Xeon).", "Together these used 8.1 vCPU-hours."]}}